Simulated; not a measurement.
{"formula": "CaNb2O4", "space_group": "Pbcm", "property": "quasiparticle band gap", "method": {"name": "G₀W₀ from r²SCAN, without phonons or spin–orbit coupling, but for the values that name the coupling", "program": "dft", "known_error": "In our tests on 47 oxides of early transition metals, G₀W₀ from r²SCAN was nearly always too wide: by 0.3 eV on average against ten band gaps, and by 1.2 against 37 edges of absorption. With Ti, V or Cr that is probably partly because our basis is incomplete."}, "notes": ["For the gap with spin–orbit coupling, each band edge is moved as the coupling moves it in r²SCAN.", "The DFT code gives the quasiparticle levels, and our own scripts extrapolate them in plane waves and k-points and interpolate them onto a denser mesh of k-points.", "Coordinates of k are in the reciprocal axes of the conventional cell."], "values": {"band_gap_eV": 2.09, "gap_type": "indirect", "valence_top_at": "Γ", "conduction_bottom_at": "near k = (0, 0, 0.33)", "least_direct_gap_eV": 2.38, "least_direct_gap_at": "near k = (0, 0, 0.13)", "numerical_error_eV": 0.07, "quasiparticle_weight_at_valence_top": 0.76, "quasiparticle_weight_at_conduction_bottom": 0.77, "gap_between_the_same_states_in_r²SCAN_eV": 1.52, "gap_between_the_same_states_with_bare_exchange_eV": 7.1, "band_gap_with_spin_orbit_eV": 2.09, "least_direct_gap_with_spin_orbit_eV": 2.35}, "structure": {"cell": {"a": 5.058, "b": 11.898, "c": 5.844}, "sites": [["Ca", "4d", 0.1915, 0.0037, 0.25], ["Nb", "4c", 0.3439, 0.25, 0], ["Nb", "4d", 0.1597, 0.7464, 0.25], ["O", "4d", 0.4861, 0.8565, 0.25], ["O", "4d", 0.4941, 0.6402, 0.25], ["O", "8e", 0.0074, 0.1379, 0.5043]], "relaxed_in": "r²SCAN", "starting_structure": "a measured one from the Crystallography Open Database"}, "ground_state": {"method": "r²SCAN", "program": "dft", "energy_above_hull_meV_per_atom": 0, "band_gap_eV": 1.52, "magnetic_order": "none"}, "notes_on_the_results": {"notes": ["On 18 k-points, with the screening and the empty bands cut off at 100 eV, G₀W₀'s gap is an unconverged 1.96 eV. Extrapolating the mesh, from 8 and 18 points, changes that by −0.03 eV. Extrapolating the basis, by runs with harder PAW files and cutoffs of up to 260 eV on a coarser mesh, and by a remainder that is fitted to higher cutoffs in small cells, changes it by +0.17 eV. The numerical error is about ±0.07 eV, mostly from the basis.", "Spin–orbit coupling changes r²SCAN's gap by under 0.02 eV."]}, "run_times": {"this_property": ["G₀W₀@r²SCAN quasiparticle energies with their ground state, 4 runs (28 atoms): from 32 s (2 k-points, 919 bands, 100 eV screening cutoff) to 1.9 min (2 k-points, 1,813 bands, 165 eV screening cutoff) on 4 vCPUs (AMD EPYC), summing to 4.8 min.", "G₀W₀@r²SCAN quasiparticle energies with their ground state, 2 runs (28 atoms): 31 s (18 k-points, 919 bands, 100 eV screening cutoff) and 84 s (2 k-points, 3,468 bands, 260 eV screening cutoff) on 16 vCPUs (AMD EPYC).", "r²SCAN single point with band energies, 2 runs (28 atoms, 24 k-points): 16 s (bands at 2 k-points) and 18 s (bands at 7 k-points) on 4 vCPUs (AMD EPYC).", "r²SCAN+SOC single point with band energies (28 atoms, 24 k-points, with a search for the band edges over many further k-points): 39 s on 16 vCPUs (AMD EPYC).", "Together these used 62 vCPU-minutes."]}}